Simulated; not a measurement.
{"formula": "Be2C", "space_group": "Fm-3m", "property": "orbital make-up of the electronic states", "method": {"name": "r²SCAN, with Löwdin's projections of the states", "program": "our DFT code", "known_error": "In our tests on 61 crystals, our DFT code and VASP agreed within 0.05 eV on a centre and 1 point on a share nine times in ten, but another choice of orbitals often changes a share by 10 to 60% of itself, and typically moves a centre by 0.1 eV, or by 0.3 for an early metal's d and 0.7 for a metal's p."}, "notes": ["Our DFT code projects the states on free atoms' orbitals, made orthogonal by Löwdin's method, and our own script averages over energy, so counts and shares are approximate.", "A shell's centre is the mean energy of the middle 80% of its filled states, over all its element's atoms, and its marks are the means around their 10% and 90% points. Its count includes its share of the bonds, so a formally empty shell has one too.", "Energies are from the valence-band top, and states are counted down to −17 eV. A shell may have gaps between its marks, so its centre is a mean and needn't be a level. Weight in a distant band can pull a mark far out, and the centre too.", "The shares of the highest filled and the lowest empty state are means over any states that are degenerate with them. Those within 0.3 eV can differ, since a flatter band nearby can outweigh that state.", "The remaining notes are on the crystal's structure and ground state.", "The gap in r²SCAN is typically 20 to 30% too narrow, by our tests."], "caution": "Some of these results are doubtful; see the notes after them.", "values": {"filled_shells": {"C 2p": {"electrons_per_atom": 3.6, "centre_eV": -4.32, "lower_mark_eV": -7.5, "upper_mark_eV": -1.6}}, "shares_within_0.3_eV_of_the_valence_band_top_percent": {"C 2p": 91, "the rest": 9}, "shares_within_0.3_eV_of_the_conduction_band_bottom_percent": {"C 2p": 2, "the rest": 98}, "shares_of_the_highest_filled_state_percent": {"C 2p": 95, "the rest": 5}, "shares_of_the_lowest_empty_state_percent": {"the rest": 100}}, "structure": {"cell": {"a": 4.321}, "sites": [["Be", "8c", 0.25, 0.25, 0.25], ["C", "4a", 0, 0, 0]], "relaxed_in": "r²SCAN", "starting_structure": "a measured one from the Crystallography Open Database"}, "ground_state": {"method": "r²SCAN", "program": "our DFT code", "energy_above_hull_meV_per_atom": 0, "magnetic_order": "none"}, "notes_on_the_results": {"notes": ["The rest of the states lies in shells that aren't named, such as most elements' outer s, or in no orbital, as between the atoms. At the conduction-band bottom it is so large that the named shells are a poor description."]}, "run_times": {"this_property": ["Our DFT code, r²SCAN single point with density of states (3 atoms, 10×10×10 k-mesh, 22×22×22 k-mesh for the density of states): 2 s on 4 vCPUs (AMD EPYC)."]}}